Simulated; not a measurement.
{"formula": "ZrBeHg", "space_group": "Cmcm", "property": "plasma frequency and Fermi velocity", "method": {"name": "r²SCAN", "program": "The DFT code and BoltzTraP2 26.3.1", "known_error": "In our tests on 28 metals, its plasma frequencies missed the measured ones by 13% in the median and were mostly too high, most of all in the magnets Fe and FeSn, at 1.7 and 2.6 times the measured."}, "notes": ["BoltzTraP2 interpolated the bands from 308 irreducible k-points. The sums over the Fermi surface are at 300 K, without spin–orbit coupling. The plasma frequency is Drude's, unscreened. All electrons are taken to have one mean free path λ, which isn't calculated. Correlations that make electrons heavier are left out."], "values": {"plasma_frequency_eV": 3.34, "rms_fermi_velocity_1e5_m_per_s": 4.4, "resistivity_times_mean_free_path_1e-16_ohm_m2": 20.5, "lowest_plasma_frequency_eV": 2.08, "highest_plasma_frequency_eV": 4.08, "resistivity_times_mean_free_path_along_best_axis_1e-16_ohm_m2": 14.4, "resistivity_times_mean_free_path_along_worst_axis_1e-16_ohm_m2": 50.1}, "structure": {"cell": {"a": 3.725, "b": 15.33, "c": 3.623}, "sites": [["Zr", "4c", 0, 0.0865, 0.25], ["Be", "4c", 0, 0.4643, 0.25], ["Hg", "4c", 0, 0.301, 0.25]], "relaxed_in": "r²SCAN", "starting_structure": "a calculated one from the Open Quantum Materials Database"}, "ground_state": {"method": "r²SCAN", "program": "dft", "energy_above_hull_meV_per_atom": 0, "magnetic_order": "none"}, "notes_on_the_results": {"notes": ["The plasma frequency is 4.08 eV along a, 3.53 along c and 2.08 along b, with a root mean square of 3.34. On their own k-mesh, these sums have 0.38 states per eV and atom at the Fermi level.", "The resistivity times λ is 14.4 × 10⁻¹⁶ Ω m² along a, 17.7 along c and 50.1 along b, with a harmonic mean of 20.5."]}, "run_times": {"this_property": ["r²SCAN single point with band energies (6 atoms, 448 k-points, bands at 144 k-points): 18 s on 4 vCPUs (Intel Xeon).", "r²SCAN single point with band energies, 2 runs (6 atoms, 448 k-points): 9 s (bands at 308 k-points) and 16 s (bands at 320 k-points) on 16 vCPUs (Intel Xeon).", "BoltzTraP2, band interpolation and Boltzmann transport, 2 runs (6 atoms, 4 bands): 2 s (144 irreducible k-points) and 2 s (308 irreducible k-points) on 4 vCPUs (AMD EPYC).", "Together these used 8.1 vCPU-minutes."]}}